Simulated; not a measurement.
{"formula": "Nd2Zr2O7", "space_group": "Fd-3m", "property": "the optical frequencies, with the atoms that move in each", "method": {"name": "lattice dynamics at Γ, starting from the crystal as relaxed in vdW-DF2", "program": "VASP 6.6.1", "run_in": "vdW-DF2", "as_run": ["VASP calculated the vibrations at Γ from displacements in vdW-DF2, for the relaxed crystal."], "in_general": "The harmonic frequencies at the zone centre of the primitive cell are calculated in the ground state's own method and magnetic order, for a metal or an insulator. They leave out the longitudinal shift, anharmonicity and the rest of the zone, so they can't show that a crystal is stable. Against 15 or more crystals' measurements, r²SCAN's and HSE06's highest frequency was typically 2 or 3% off, more if soft. Our DFT code gives the force constants, or VASP the forces on displaced atoms, from which our own scripts take them. The scripts impose the crystal's symmetry and the acoustic sum rule, and find the modes.", "caveats": ["Our PAW files hold the 4f electrons of Nd in the core, as those of a trivalent ion, so its 4f moments and levels are left out unless a method treats that shell by name."]}, "notes": ["VASP calculated the vibrations at Γ from displacements in vdW-DF2, for the relaxed crystal."], "structure": {"origin_choice": 2, "cell": {"a": 10.933}, "sites": [["Nd", "16c", 0, 0, 0], ["Zr", "16d", 0.5, 0.5, 0.5], ["O", "8a", 0.125, 0.125, 0.125], ["O", "48f", 0.4168, 0.125, 0.125]], "relaxed_in": "vdW-DF2", "starting_structure": "a measured one from the Crystallography Open Database"}, "values": {"lowest_optical_vibration_at_Γ_in_cm⁻¹": 38, "highest_vibration_at_Γ_without_the_longitudinal_shift_in_cm⁻¹": 709}, "notes_on_the_results": {"notes": ["Optical vibrations at Γ in cm⁻¹, each with the element that has the largest share of its kinetic energy: 38 (×3, 99% Nd), 78 (×2, 92% Nd), 87 (×3, 46% Nd), 118 (×3, 78% Nd), 125 (×3, 95% Zr), 132 (×2, 66% O), 182 (×3, 49% Zr), 208 (×3, 91% O), 223 (75% Nd), 231 (×3, 100% O), 271 (×3, 96% O), 279 (85% Zr), 282 (×3, 100% O), 301 (×2, 100% O), 305 (×3, 53% Zr), 347 (83% O), 363 (×3, 92% O), 363 (×2, 60% Zr), 386 (×3, 100% O), 462 (100% O), 471 (×3, 90% O), 498 (×3, 100% O), 521 (×3, 100% O), 534 (×3, 99% O), 709 (×3, 100% O). In a polar crystal these are the transverse frequencies.", "Each element's frequency in cm⁻¹, if one of its atoms moved in every primitive cell, all in step, with the other atoms held, as a root mean square over sites and directions: Nd 130, Zr 224 and O 403. The root mean square of all the frequencies at Γ, with the three acoustic ones as zero, is 340 cm⁻¹."]}, "run_times": {"this_calculation": ["VASP, vdW-DF2 forces in one displaced cell for Γ phonons, 10 runs (22 atoms, 3×3×3 k-mesh): 2.0 to 4.5 min each on 16 vCPUs, summing to 31 min."]}}